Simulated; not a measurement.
{"material": "amorphous Al₇₀Si₃₀ oxynitride with 50% N", "nominal_atomic_percent": {"Al": 30.17, "N": 28.45, "O": 28.45, "Si": 12.93}, "how_its_cells_were_made": "The learned potential PET-MAD-S 1.6 cooled 6 melts of about 101 atoms (starting temperature 3600 to 4100 K) at 80 to 91 K/ps, with its pressure corrected to DFT's, to 45% of their starting temperature, and then to 300 K in a few ps. VASP, in r²SCAN+rVV10 without spin, then relaxed each glass's atoms and volume at 0 K. Springs kept the hot anions from pairing. So fast a quench leaves more disorder than a real glass has, and the composition may really crystallise or unmix.", "cells": 6, "density": {"method": "The volume that VASP's r²SCAN+rVV10 gave after the learned potential's quench.", "known_error": "It was 4% from the measured density (root mean square) in 45 oxide glasses and dense films.", "g_per_cm3": 3.04}, "thermal_conductivity": {"method": "Calculated by the harmonic theory of Allen and Feldman, in r²SCAN+rVV10 without spin, by our plane-wave PAW DFT code. That relaxed each cell's atoms again at its volume, to 0.003 eV/Å, and found its force constants by perturbation theory, at 500 eV and Γ. They were interpolated to 4×4×4 wavevectors, with the long-ranged forces of the Born charges. A mode's diffusivity sums its couplings to the others by the heat flux, and we gave that sum's delta function a Gaussian's standard deviation of 1.6 to 1.7 meV, which is four spacings of the lower half of the modes. The modes have Bose–Einstein statistics, and the structure is frozen at every temperature. Anharmonicity, the long free paths of sound waves, any electrons' heat and a film's interfaces are left out.", "known_error": "It usually reads low, and it failed its check on films. For about 55 bulk oxide glasses at room temperature, it gave a median 0.8 of the measured value, and 0.65 to 1.1 for eight in ten. About a quarter of those were measured as diffusivities, which we multiplied by our own heat capacities. For 19 oxide and nitride films the median was 0.8 too, but that range was 0.5 to 1.6, and it predicted the changes between one laboratory's films no better than assuming none. In–Zn and In–Ga–Zn oxides read 0.45 to 0.75, and no oxide of Hf or Zr could be checked. Other temperatures are nearly unchecked, and the cold values can be much lower still, as Si₃N₄'s was at 100 K.", "numerical_tests": "In tests on three to fourteen oxide cells each, other k-points, a higher cutoff or HSE06 moved the value at 300 K by under 2%. Twice the atoms moved Al₂O₃'s by 2%, and SiO₂'s by −1 ± 8%. VASP's force constants, with our own sum, agreed within 3% in two cells.", "cautions": ["Some of these results are doubtful; see the notes after them."], "at_300_k_w_per_m_k": 1.41, "its_standard_error_over_the_cells": 0.02, "by_cell_at_300_k_w_per_m_k": {"1": 1.4, "2": 1.47, "3": 1.45, "4": 1.32, "5": 1.41, "6": 1.4}, "thermal_diffusivity_at_300_k_mm2_per_s": 0.617, "by_temperature_w_per_m_k": {"100 K": 0.529, "150 K": 0.848, "200 K": 1.09, "250 K": 1.27, "300 K": 1.41, "400 K": 1.58, "500 K": 1.68, "600 K": 1.75}, "notes_on_the_results": {"cautions": ["In every cell, halving or doubling the Gaussian changes the value at 100 K by 11 to 13%."]}}, "minimum_thermal_conductivity": {"method": "Cahill and Pohl's formula, for comparison, with the speeds of sound from Voigt's averages of VASP's r²SCAN+rVV10 elastic constants. For those a learned potential proposed how the ions follow a strain.", "known_error": "For about 75 oxides and nitrides, the value at 300 K was a median 1.0 times the measured one, and 0.7 to 1.6 for eight in ten. Such cells' Young's moduli average about a fifth under the measured ones, so the speeds are probably a tenth low.", "longitudinal_and_transverse_speeds_km_per_s": [8.85, 4.98], "at_300_k_w_per_m_k": 1.5, "at_high_temperature_w_per_m_k": 2.1}, "thermodynamics": {"method": "Our harmonic sums over the same r²SCAN+rVV10 modes of our DFT code, at constant volume.", "known_error": "They weren't checked against measurements. They leave out anharmonicity, expansion, the glass transition and the configurational entropy.", "heat_capacity_j_per_g_k": {"100 K": 0.201, "150 K": 0.368, "200 K": 0.519, "250 K": 0.647, "300 K": 0.751, "400 K": 0.9, "500 K": 0.993, "600 K": 1.05}, "vibrational_entropy_at_300_k_j_per_k_and_mole_of_atoms": 12.1, "zero_point_energy_mev_per_atom": 98.0}, "vibrations": {"method": "Our sums over the same harmonic r²SCAN+rVV10 modes and Allen–Feldman diffusivities of our DFT code, with the cells pooled. A participation ratio is 1 where all atoms share a mode's energy equally.", "known_error": "They weren't checked against measurements. In four cells of various glasses, VASP's wavenumbers agreed within about 5 cm⁻¹ (root mean square). So small a cell describes the lowest band poorly, and overstates a localised mode's participation ratio.", "columns": ["per cent of the modes", "their mean diffusivity in mm²/s", "per cent of the conductivity at 300 K", "their mean participation ratio at Γ", "per cent of the infrared intensity at Γ, by the Born charges of every cell"], "by_wavenumber_per_cm": {"0 to 100": [1.5, 1.892, 7.5, 0.26, 0.2], "100 to 200": [9.3, 0.875, 20.6, 0.45, 1.5], "200 to 300": [13.9, 0.721, 23.5, 0.48, 3.0], "300 to 400": [14.2, 0.656, 19.6, 0.48, 5.8], "400 to 500": [11.7, 0.568, 12.2, 0.47, 7.3], "500 to 600": [11.2, 0.451, 7.8, 0.43, 11.6], "600 to 700": [10.3, 0.321, 4.2, 0.36, 18.1], "700 to 800": [9.3, 0.233, 2.2, 0.25, 19.0], "800 to 900": [7.6, 0.231, 1.4, 0.2, 14.2], "900 to 1000": [5.6, 0.216, 0.7, 0.15, 9.7], "1000 to 1100": [4.1, 0.209, 0.4, 0.1, 6.9], "1100 to 1200": [1.2, 0.134, 0.1, 0.04, 2.2], "1200 to 1300": [0.2, 0.025, 0.0, 0.02, 0.5]}}, "dielectric_response": {"method": "Perturbation theory in r²SCAN+rVV10 by our DFT code, on a shifted 2×2×2 mesh, with the ions' part from the harmonic modes at Γ. One soft mode can dominate that part in a cell, so these are medians over every cell.", "known_error": "These weren't themselves checked against measurements. In 356 oxide cells both constants were a median 2% above those of a method in VASP, whose static constant erred by about 25% against measured oxides. That one was 1.6 to 1.8 times too high for five of nine films with much La or Zr, and only 0.4 to 0.6 of the four highest measured constants, those of Nb₂O₅, SrTa₂O₆, LaLuO₃ and a bismuth borate.", "electronic_dielectric_constant": 3.45, "static_dielectric_constant": 8.78, "mean_born_charges_e": {"Al": 2.74, "N": -2.31, "O": -2.0, "Si": 3.08}}, "run_times": ["r²SCAN+rVV10 relaxation, perturbation theory with a field and Allen–Feldman sums in our DFT code, 6 runs (100 to 102 atoms): 349 to 451 s each on 16 vCPUs (AMD EPYC)."]}